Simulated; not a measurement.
{"formula": "UCr2Si2", "space_group": "I4/mmm", "property": "magnetic ground state among collinear orders", "method": {"name": "r²SCAN", "program": "dft", "known_error": "On compounds of Ce, Yb and the actinides in our tests, it told rightly whether a magnet has a net moment or is an antiferromagnet in 29 of 41, and gave moments to 30 of 43 that have no magnetic order."}, "notes": ["The moments are spins alone, and a site's is that within a sphere whose radius is about 0.4 of its atom's shortest bond.", "The values with spin–orbit coupling rest on a further run, with no atom moved and the spins started along c. All the others leave it out.", "The polarisation is averaged over about 0.1 eV.", "Moments that are too large can reverse the polarisation's sign, as they do in iron.", "A partly filled 5f shell has several states in r²SCAN, and a calculation can end in one that is up to 0.1 eV per atom above the lowest, with another gap and another ranking of the magnetic orders. In our tests, r²SCAN's volumes for metals with moments on uranium ran from 4% too small to 7% too large.", "The moments on uranium are the spins alone, without the orbital moment, which opposes the spin and is usually as large or larger. The real moments on uranium, and their order, may be quite different, and in many such metals they vanish.", "The fillings of the 5f orbitals in these states weren't compared, so some of the difference between them may not be a coupling of the spins.", "In our tests r²SCAN made most magnetic metals' net moments too large, a few by over half. A weak moment can be several times too large, and even a large one may not be real.", "DFT can miss strong correlation in the 5f bands of uranium, so the real states at the Fermi level may be quite different.", "r²SCAN's large moments on Cr made several metals' volumes over 5% too large in our tests."], "caution": "Some of these results are doubtful; see the notes after them.", "values": {"magnetic_order": "ferrimagnetic", "kind_of_order_is_decided_in_this_method": false, "net_moment_μB_per_formula_unit": 2.51, "magnetisation_T": 0.34, "site_moments_μB": {"U": 2.25, "Cr": [2.76, -2.79]}, "spin_polarisation_at_fermi_level_percent": 76, "with_spin_orbit": {"sizes_of_spin_moments_μB": {"U": 2.04, "Cr": 2.78}, "net_spin_moment_μB_per_formula_unit": 2.24}, "without_it_on_the_same_k_points": {"sizes_of_spin_moments_μB": {"U": 2.23, "Cr": 2.78}, "net_spin_moment_μB_per_formula_unit": 2.44}, "list_of_orders": [{"order": "the ground state's order (spins opposed in all of the Cr–Cr pairs at 2.86 Å, half of the Cr–U pairs at 3.30 Å and all of the Cr–Cr pairs at 5.21 Å)", "energy_meV_per_magnetic_atom": -225}, {"order": "spins opposed in all of the Cr–Cr pairs at 2.86 Å, half of the Cr–U pairs at 3.30 Å and none of the Cr–Cr pairs at 5.21 Å", "energy_meV_per_magnetic_atom": -142}, {"order": "spins opposed in half of the Cr–Cr pairs at 2.86 Å, half of the Cr–U pairs at 3.30 Å and all of the Cr–Cr pairs at 5.21 Å", "energy_meV_per_magnetic_atom": -47}, {"order": "Cr opposed to U (spins opposed in none of the Cr–Cr pairs at 2.86 Å, all of the Cr–U pairs at 3.30 Å and none of the Cr–Cr pairs at 5.21 Å)", "energy_meV_per_magnetic_atom": -27}, {"order": "parallel spins", "energy_meV_per_magnetic_atom": 0}]}, "structure": {"cell": {"a": 4.041, "c": 10.412}, "sites": [["U", "2a", 0, 0, 0], ["Cr", "4d", 0, 0.5, 0.25], ["Si", "4e", 0, 0, 0.3865]], "relaxed_in": "r²SCAN", "starting_structure": "a measured one from the Crystallography Open Database"}, "ground_state": {"method": "r²SCAN", "program": "dft", "energy_above_hull_meV_per_atom": 0}, "notes_on_the_results": {"notes": ["By their coarse meshes of k-points, the list's energies can be several meV off.", "Its volume ends 6% larger than in the measured structure from which it began, which is beyond the usual error.", "The magnetic order is undecided, since most of the net moment is that of U spins, alone or in chains or layers, on which the other spins' couplings largely cancel, and no order was obtained that differs only in that these alternate. The values are for the one that ends lowest. Spins are opposed in all of the Cr–Cr pairs at 2.86 Å and in half of the Cr–U pairs at 3.30 Å.", "This is the lowest state found from 17 collinear starts. The list's distances and energies, per U or Cr atom, are from rougher runs with fewer k-points, on one structure close to the final one. With the two compared states relaxed and with the full k-points, this state lies 198 meV per U or Cr atom below parallel spins. The list leaves out further states, from −13.2 up."]}}